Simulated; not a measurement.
{"formula": "TlTaOCl4", "space_group": "C2", "property": "effective masses", "method": {"name": "r²SCAN+rVV10 without spin–orbit coupling or phonons, as the bare bands' conductivity masses, averaged over each edge's carriers at 300 K", "program": "The DFT code and BoltzTraP2 26.3.1", "known_error": "In our tests against HSE06 with spin–orbit coupling, r²SCAN's mean masses were 8% off for the electrons of 12 semiconductors and 13% off for the holes of nine, which were mostly too light."}, "notes": ["The layers lie in the bc plane.", "A carrier's mass is the harmonic mean over directions.", "The distance to the next band is the least at one k-point, among the states within 0.1 eV of the edge.", "Spin–orbit coupling on its heavy atoms can change the masses markedly.", "Values are capped at 50 mₑ. A heavier mass is only rough, and the interpolation's noise can make it far too light.", "Coordinates of k are in the reciprocal axes of the conventional cell.", "The remaining notes are on the crystal's structure and ground state.", "The gap of a halide in r²SCAN+rVV10 is typically 25 to 35% too narrow, by our tests."], "values": {"electron_mass_mₑ": 1.0, "electron_masses_by_direction_mₑ": {"along c": 0.48, "along b": 1.1, "normal to the bc plane": "over 50"}, "electron_mass_within_layers_mₑ": 0.68, "electron_density_of_states_mass_mₑ": 3.0, "effective_density_of_conduction_states_at_300_K_per_cm3": 1.3e+20, "conduction_bottom_at": "zone-boundary point k = (0.5, 0.5, 0)", "distance_to_the_next_conduction_band_eV": 2.07, "hole_mass_mₑ": 0.79, "hole_masses_by_direction_mₑ": {"at 4° from c": 0.37, "along b": 1.5, "at 4° from the normal to the bc plane": 2.3}, "hole_mass_within_layers_mₑ": 0.59, "hole_density_of_states_mass_mₑ": 1.0, "effective_density_of_valence_states_at_300_K_per_cm3": 2.5e+19, "valence_top_at": "zone-boundary point k = (0, 0, 0.5)", "distance_to_the_next_valence_band_eV": 0.72}, "structure": {"cell": {"a": 12.153, "b": 3.886, "c": 7.4, "beta": 108.68}, "sites": [["Tl", "2a", 0, 0, 0], ["Ta", "2b", 0, 0.471, 0.5], ["O", "2b", 0, -0.0008, 0.5], ["Cl", "4c", 0.1419, 0.5071, 0.3412], ["Cl", "4c", 0.1489, 0.5068, 0.8034]], "relaxed_in": "r²SCAN+rVV10", "starting_structure": "a calculated one from the Open Quantum Materials Database"}, "ground_state": {"method": "r²SCAN+rVV10", "program": "dft", "energy_above_hull_meV_per_atom": 0, "magnetic_order": "none"}, "notes_on_the_results": {"notes": ["Electrons, whose edge lies at the zone-boundary point k = (0.5, 0.5, 0): 0.48 mₑ along c, 1.15 along b and 140 normal to the bc plane, with a harmonic mean of 1.01. Within the layers the mass runs from 0.48 mₑ along c to 1.15 along b, with a harmonic mean of 0.68. Their density-of-states mass, with all bands and valleys, is 3.04 mₑ. At the edge's own wavevector, the next band lies 2.37 eV higher. Among the states within 0.1 eV of the edge, that vertical distance falls to about 2.07 eV."]}, "run_times": {"this_property": ["r²SCAN+rVV10 single point with band energies, 2 runs (7 atoms, 60 k-points): 11 s (bands at 1 k-point) and 22 s (bands at 109 k-points) on 4 vCPUs (Intel Xeon).", "r²SCAN+rVV10 single point with band energies, 4 runs (7 atoms, 60 k-points): from 10 s (bands at 302 k-points) to 14 s (bands at 320 k-points) on 16 vCPUs (Intel Xeon), summing to 46 s.", "BoltzTraP2, band interpolation and Boltzmann transport (7 atoms, 3 bands, 635 irreducible k-points): 10 s on 4 vCPUs (AMD EPYC).", "Together these used 15 vCPU-minutes."]}}